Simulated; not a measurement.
{"series": "Wet etching of SiF₃–NHSiH₃, with 2 further water molecules", "what_changes": "the etchant", "about": "These values are gathered from the members' own records, and the series may have further members that aren't given here. A pair of members is compared in the methods that have both. The methods disagree on it if two put it in opposite orders, each by more than any stated margin, and it's otherwise too close to tell if one is within that margin. Signs are counted likewise. A percentage is null where the mean size is within the margin. Agreement between methods doesn't show that they're right.", "quantities": [{"quantity": "the free-energy barrier at 25 °C, in kJ/mol, as the largest rise from the separate reactants, their complex or an intermediate", "methods_and_checks": ["Each cluster is a free molecule, whose name gives the bond that breaks after a dash, or as atoms 1 and 2 of its SMILES, and one step's rate isn't a film's etch rate. The functionals' values are def2-TZVPD single points by PySCF 2.15.1, in SMD water unless another continuum is named, on B3LYP-D4's structures, which a learned potential proposed, and with B3LYP-D4's vibrations. Any CCSD(T) is Psi4 1.11's DLPNO, with MP2's correction to the basis limit and ωB97M-V's solvation. The separate reactants are the cluster alone, and the etchant with its waters, each at 1 mol/L but for water, which is pure. Every method's barrier is along the path whose top is the lowest found by ωB97M-V, though it may start from a minimum beside that path, and every method's highest free energy is on that same path, which needn't be the lowest by the other methods. These calculations missed their check against measurements. ωB97M-V's barriers are 13 kJ/mol (17%) off on average for molecules in water, and order 49 of 53 clearly different pairs rightly, but its differences are about as far off as the measured ones are large. Against films' etch rates it's 27 kJ/mol (30%) off for Si, Ge and their compounds, and 44 (54%) too low for metals' oxides. It orders only 24 of 35 clear pairs of films rightly, and wrongly makes nitride faster than silica in dilute HF, and Ge slower than Si in H₂O₂.", {"for": ["OH⁻", "H₃O⁺ (hydrolysis)"], "about": "Water's own path also runs in such a bath, so a barrier above water's doesn't mean that this etchant slows the step."}], "members": [{"member": "water", "note": "Associative.", "ωB97M-V": 41.0, "LC-ωPBE-D3(BJ)": 44.5, "CCSD(T)": 53.7, "ωB97M-V in C-PCM": 47.8}, {"member": "OH⁻", "note": "Associative.", "ωB97M-V": 63.8, "PBE0-D3(BJ)": 52.2, "r²SCAN-D4": 49.3, "LC-ωPBE-D3(BJ)": 57.9, "CCSD(T)": 64.4, "ωB97M-V in C-PCM": 64.0}, {"member": "H₃O⁺ (hydrolysis)", "note": "Associative.", "ωB97M-V": 53.5, "PBE0-D3(BJ)": 53.1, "r²SCAN-D4": 52.3, "LC-ωPBE-D3(BJ)": 56.6, "CCSD(T)": 55.6, "ωB97M-V in C-PCM": 62.5}, {"member": "HF", "note": "Associative. Its record lists a doubt.", "ωB97M-V": 45.8, "PBE0-D3(BJ)": 41.8, "r²SCAN-D4": 41.5, "LC-ωPBE-D3(BJ)": 48.1, "CCSD(T)": 43.7, "ωB97M-V in C-PCM": 46.5}, {"member": "F⁻", "note": "Associative.", "ωB97M-V": 51.8, "PBE0-D3(BJ)": 44.9, "LC-ωPBE-D3(BJ)": 44.7, "CCSD(T)": 61.6, "ωB97M-V in C-PCM": 49.6}, {"member": "HF₂⁻", "note": "Associative. Its record lists a doubt.", "PBE0-D3(BJ)": 34.1, "r²SCAN-D4": 31.3, "LC-ωPBE-D3(BJ)": 37.0, "CCSD(T)": 36.0, "ωB97M-V in C-PCM": 31.7}, {"member": "H₃PO₄", "note": "Associative. Its record lists a doubt.", "ωB97M-V": 47.3, "PBE0-D3(BJ)": 41.6, "r²SCAN-D4": 42.5, "LC-ωPBE-D3(BJ)": 53.1, "ωB97M-V in C-PCM": 51.5}]}, {"quantity": "the path's highest free energy above the separate reactants at 25 °C, in kJ/mol", "methods_and_checks": ["Each cluster is a free molecule, whose name gives the bond that breaks after a dash, or as atoms 1 and 2 of its SMILES, and one step's rate isn't a film's etch rate. The functionals' values are def2-TZVPD single points by PySCF 2.15.1, in SMD water unless another continuum is named, on B3LYP-D4's structures, which a learned potential proposed, and with B3LYP-D4's vibrations. Any CCSD(T) is Psi4 1.11's DLPNO, with MP2's correction to the basis limit and ωB97M-V's solvation. The separate reactants are the cluster alone, and the etchant with its waters, each at 1 mol/L but for water, which is pure. Every method's barrier is along the path whose top is the lowest found by ωB97M-V, though it may start from a minimum beside that path, and every method's highest free energy is on that same path, which needn't be the lowest by the other methods. These calculations missed their check against measurements. ωB97M-V's barriers are 13 kJ/mol (17%) off on average for molecules in water, and order 49 of 53 clearly different pairs rightly, but its differences are about as far off as the measured ones are large. Against films' etch rates it's 27 kJ/mol (30%) off for Si, Ge and their compounds, and 44 (54%) too low for metals' oxides. It orders only 24 of 35 clear pairs of films rightly, and wrongly makes nitride faster than silica in dilute HF, and Ge slower than Si in H₂O₂.", {"for": ["OH⁻", "H₃O⁺ (hydrolysis)"], "about": "Water's own path also runs in such a bath, so a barrier above water's doesn't mean that this etchant slows the step."}], "members": [{"member": "water", "ωB97M-V": 41.0, "LC-ωPBE-D3(BJ)": 44.5, "CCSD(T)": 53.7, "ωB97M-V in C-PCM": 47.8}, {"member": "OH⁻", "ωB97M-V": 20.7, "PBE0-D3(BJ)": 21.0, "r²SCAN-D4": 15.2, "LC-ωPBE-D3(BJ)": 25.1, "CCSD(T)": 23.2, "ωB97M-V in C-PCM": 12.6}, {"member": "H₃O⁺ (hydrolysis)", "ωB97M-V": 53.5, "PBE0-D3(BJ)": 53.1, "r²SCAN-D4": 52.3, "LC-ωPBE-D3(BJ)": 56.6, "CCSD(T)": 55.6, "ωB97M-V in C-PCM": 62.5}, {"member": "HF", "ωB97M-V": 29.8, "PBE0-D3(BJ)": 33.8, "r²SCAN-D4": 22.9, "LC-ωPBE-D3(BJ)": 34.6, "CCSD(T)": 40.8, "ωB97M-V in C-PCM": 38.5}, {"member": "F⁻", "ωB97M-V": 14.9, "PBE0-D3(BJ)": 17.8, "r²SCAN-D4": 10.9, "LC-ωPBE-D3(BJ)": 19.7, "CCSD(T)": 16.8, "ωB97M-V in C-PCM": 17.2}, {"member": "HF₂⁻", "ωB97M-V": 29.7, "PBE0-D3(BJ)": 34.1, "r²SCAN-D4": 23.0, "LC-ωPBE-D3(BJ)": 37.0, "CCSD(T)": 36.0, "ωB97M-V in C-PCM": 31.7}, {"member": "H₃PO₄", "ωB97M-V": 32.7, "PBE0-D3(BJ)": 33.1, "r²SCAN-D4": 29.4, "LC-ωPBE-D3(BJ)": 36.1, "ωB97M-V in C-PCM": 37.3}]}, {"quantity": "the free energy of the whole reaction with the neutral reagent, between separate molecules with no explicit water at 25 °C, in kJ/mol", "methods_and_checks": ["Each cluster is a free molecule, whose name gives the bond that breaks after a dash, or as atoms 1 and 2 of its SMILES, and one step's rate isn't a film's etch rate. The functionals' values are def2-TZVPD single points by PySCF 2.15.1, in SMD water unless another continuum is named, on B3LYP-D4's structures, which a learned potential proposed, and with B3LYP-D4's vibrations. Any CCSD(T) is Psi4 1.11's DLPNO, with MP2's correction to the basis limit and ωB97M-V's solvation. The separate reactants are the cluster alone, and the etchant with its waters, each at 1 mol/L but for water, which is pure.", "Against eight measured equilibria, ωB97M-V's net reactions are 28 kJ/mol (109%) too favourable for the four in which HF replaces a borate's OH, and 6 (47%) off on average for the rest.", {"for": ["HF"], "about": "Against the NBS tables (Wagman et al., J. Phys. Chem. Ref. Data 11, Suppl. 2, 1982), ωB97M-V in SMD hydrates a lone HF 14 kJ/mol (43%) too weakly, and a water 4 kJ/mol (16%) too strongly, which by itself makes the side with HF too high."}], "members": [{"member": "water", "ωB97M-V": -30.4, "PBE0-D3(BJ)": -28.5, "r²SCAN-D4": -34.3, "LC-ωPBE-D3(BJ)": -26.5, "CCSD(T)": -30.7, "ωB97M-V in C-PCM": -35.9}, {"member": "HF", "ωB97M-V": -42.2, "PBE0-D3(BJ)": -39.2, "r²SCAN-D4": -49.1, "LC-ωPBE-D3(BJ)": -36.0, "CCSD(T)": -45.0, "ωB97M-V in C-PCM": -45.2}, {"member": "H₃PO₄", "ωB97M-V": -6.0, "PBE0-D3(BJ)": -4.5, "r²SCAN-D4": -9.4, "LC-ωPBE-D3(BJ)": -3.5, "CCSD(T)": -8.1, "ωB97M-V in C-PCM": -10.7}], "agreement": {"margin": 4.0, "all methods": {"on_each_member's_sign": {"agree": 2, "disagree": 0, "too_close_to_tell": 1}, "on_each_pair's_order": {"agree": 3, "disagree": 0}}, "PBE0-D3(BJ) against ωB97M-V": {"on_each_member's_sign": {"agree": 3, "disagree": 0}, "on_each_pair's_order": {"agree": 3, "disagree": 0}, "mean_difference": 2.13, "mean_absolute_difference_as_percent_of_the_mean_size": 8.1, "mean_absolute_difference_in_changes_between_members_as_percent_of_their_mean_size": 4.1}, "r²SCAN-D4 against ωB97M-V": {"on_each_member's_sign": {"agree": 3, "disagree": 0}, "on_each_pair's_order": {"agree": 3, "disagree": 0}, "mean_difference": -4.73, "mean_absolute_difference_as_percent_of_the_mean_size": 18.1, "mean_absolute_difference_in_changes_between_members_as_percent_of_their_mean_size": 9.7}, "LC-ωPBE-D3(BJ) against ωB97M-V": {"on_each_member's_sign": {"agree": 2, "disagree": 0, "too_close_to_tell": 1}, "on_each_pair's_order": {"agree": 3, "disagree": 0}, "mean_difference": 4.2, "mean_absolute_difference_as_percent_of_the_mean_size": 16.0, "mean_absolute_difference_in_changes_between_members_as_percent_of_their_mean_size": 10.2}, "CCSD(T) against ωB97M-V": {"on_each_member's_sign": {"agree": 3, "disagree": 0}, "on_each_pair's_order": {"agree": 3, "disagree": 0}, "mean_difference": -1.73, "mean_absolute_difference_as_percent_of_the_mean_size": 6.6, "mean_absolute_difference_in_changes_between_members_as_percent_of_their_mean_size": 6.9}, "ωB97M-V in C-PCM against ωB97M-V": {"on_each_member's_sign": {"agree": 3, "disagree": 0}, "on_each_pair's_order": {"agree": 3, "disagree": 0}, "mean_difference": -4.4, "mean_absolute_difference_as_percent_of_the_mean_size": 16.8, "mean_absolute_difference_in_changes_between_members_as_percent_of_their_mean_size": 6.9}}}]}